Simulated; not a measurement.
{"formula": "Ba2NiTeO6", "space_group": "R-3m", "property": "magnetic ground state among collinear orders", "method": {"name": "r²SCAN+U (U = 2.4 eV on Ni)", "program": "dft", "known_error": "On oxides and halides with a U in our tests, it told rightly whether a magnet has a net moment or is an antiferromagnet in 158 of 184, missed measured ordered moments by 0.3 μB on average, and gave an order to 10 of 11 that really have none."}, "notes": ["The moments are spins alone, and a site's is that within a sphere whose radius is about 0.4 of its atom's shortest bond.", "A label such as O1 counts that element's sites, in the structure's order.", "The values with spin–orbit coupling rest on a further run, with no atom moved and the spins started along c. All the others leave it out.", "In our tests on oxides of divalent Mn or Ni, the gap in r²SCAN with a U was mostly too narrow, by up to 1.8 eV."], "caution": "Some of these results are doubtful; see the notes after them.", "values": {"magnetic_order": "antiferromagnetic", "kind_of_order_is_decided_in_this_method": true, "net_moment_μB_per_formula_unit": 0.0, "site_moments_μB": {"Ni": [1.68, -1.68], "O1": [0.04, -0.04]}, "with_spin_orbit": {"sizes_of_spin_moments_μB": {"Ni": 1.68}}, "without_it_on_the_same_k_points": {"sizes_of_spin_moments_μB": {"Ni": 1.68}}, "list_of_orders": [{"order": "the ground state's order (spins opposed in 2/3 of the Ni–Ni pairs at 5.36 Å and all at 5.38 Å)", "energy_meV_per_magnetic_atom": -13.4}, {"order": "spins opposed in 2/3 of the Ni–Ni pairs at 5.36 Å and none at 5.38 Å", "energy_meV_per_magnetic_atom": -13.4}, {"order": "spins opposed in 1/3 of the Ni–Ni pairs at 5.36 Å and none at 5.38 Å", "energy_meV_per_magnetic_atom": -10.2}, {"order": "spins opposed in 1/3 of the Ni–Ni pairs at 5.36 Å and all at 5.38 Å", "energy_meV_per_magnetic_atom": -10.2}, {"order": "spins opposed in all of the Ni–Ni pairs at 5.36 Å and none at 5.38 Å", "energy_meV_per_magnetic_atom": -6.7}, {"order": "parallel spins", "energy_meV_per_magnetic_atom": 0}]}, "structure": {"cell": {"a": 5.815, "c": 28.67}, "sites": [["Ba", "6c", 0, 0, 0.1261], ["Ba", "6c", 0, 0, 0.2841], ["Ni", "6c", 0, 0, 0.4062], ["Te", "3a", 0, 0, 0], ["Te", "3b", 0, 0, 0.5], ["O", "18h", 0.1523, 0.8477, 0.4591], ["O", "18h", 0.1557, 0.8443, 0.0391]], "relaxed_in": "r²SCAN+U (U = 2.4 eV on Ni)", "starting_structure": "a measured one from the Crystallography Open Database"}, "measured": ["The measured magnetic order is antiferromagnetic, in collinear stripes, k = (0, 1/2, 1), at low temperature (quoted by Asai et al., arXiv:1708.08717, 2017).", "A real order can be non-collinear, or repeat over a longer distance than any of the few arrangements that are calculated."], "ground_state": {"method": "r²SCAN+U", "program": "dft", "energy_above_hull_meV_per_atom": 0}, "notes_on_the_results": {"notes": ["By their coarse meshes of k-points, the list's energies can be several meV off.", "Spins are opposed in 2/3 of the Ni–Ni pairs at 5.36 Å and in all at 5.38 Å. The spins form (101) layers 0.9 to 4.0 Å apart, two up and two down.", "This is the lowest state found from nine collinear starts. The list's distances and energies, per Ni, are from rougher runs with fewer k-points, on the structure relaxed from parallel spins. With the full k-points, and relaxed only where that promised a gain, this state lies 13.4 meV per Ni below parallel spins. The list leaves out further states, from −6.7 up."]}}